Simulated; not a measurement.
{"formula": "Co(C6H4O2N)2(C6H6N4)2·6H2O", "space_group": "P-1", "property": "a calculation that gave no result", "of": {"calculation": "a calculation of field gradients", "settings": {"element": "Co", "spin_orbit": false}}, "method": {"name": "a calculation of field gradients, for the crystal as relaxed in r²SCAN+rVV10", "program": "dft"}, "notes": ["The remaining notes are on the crystal's structure and ground state.", "Without a U, the gap in r²SCAN+rVV10 of a compound with moments on an open d shell can be several times too narrow.", "r²SCAN+rVV10 can choose the wrong magnetic order, or give one to a crystal that really has none."], "caution": "The crystal's structure or ground state is in some doubt; see the notes after the results.", "structure": {"cell": {"a": 8.658, "b": 9.212, "c": 9.747, "alpha": 104.32, "beta": 101.46, "gamma": 106.99}, "sites": [["Co", "1a", 0, 0, 0], ["C", "2i", 0.0669, 0.5167, 0.3509], ["C", "2i", 0.1158, 0.5817, 0.731], ["C", "2i", 0.1405, 0.6749, 0.3567], ["C", "2i", 0.1662, 0.4511, 0.4273], ["C", "2i", 0.1979, 0.3845, 0.0605], ["C", "2i", 0.287, 0.8413, 0.0994], ["C", "2i", 0.3098, 0.7584, 0.4346], ["C", "2i", 0.3332, 0.544, 0.5035], ["C", "2i", 0.3377, 0.2348, 0.1062], ["C", "2i", 0.3613, 0.0906, 0.1165], ["C", "2i", 0.366, 0.4785, 0.1071], ["C", "2i", 0.4596, 0.9079, 0.1585], ["O", "2i", 0.0256, 0.9559, 0.7803], ["O", "2i", 0.1678, 0.7274, 0.7397], ["O", "2i", 0.2056, 0.5119, 0.7847], ["O", "2i", 0.2349, 0.2127, 0.7157], ["O", "2i", 0.2539, 0.1119, 0.4296], ["N", "2i", 0.1808, 0.2323, 0.0604], ["N", "2i", 0.226, 0.9562, 0.0735], ["N", "2i", 0.4063, 0.6946, 0.5062], ["N", "2i", 0.453, 0.3814, 0.1355], ["N", "2i", 0.4958, 0.9339, 0.8319], ["H", "2i", 0.0847, 0.0774, 0.297], ["H", "2i", 0.0687, 0.8673, 0.7592], ["H", "2i", 0.0687, 0.7334, 0.3015], ["H", "2i", 0.0902, 0.4171, 0.0263], ["H", "2i", 0.1139, 0.3308, 0.4309], ["H", "2i", 0.1589, 0.1317, 0.7443], ["H", "2i", 0.2073, 0.3095, 0.7423], ["H", "2i", 0.2055, 0.7188, 0.0737], ["H", "2i", 0.2419, 0.1435, 0.5296], ["H", "2i", 0.3686, 0.1823, 0.4385], ["H", "2i", 0.3695, 0.8815, 0.4394], ["H", "2i", 0.4112, 0.4957, 0.5661], ["H", "2i", 0.3735, 0.8494, 0.7958], ["H", "2i", 0.4315, 0.6024, 0.1214], ["H", "2i", 0.4157, 0.5863, 0.8342], ["H", "2i", 0.4469, 0.1413, 0.8052]], "relaxed_in": "r²SCAN+rVV10", "starting_structure": "a measured one from the Crystallography Open Database"}, "ground_state": {"method": "r²SCAN+rVV10", "program": "dft", "energy_above_hull_meV_per_atom": 156, "magnetic_order": "ferromagnetic", "kind_of_order_is_decided_in_this_method": false}, "notes_on_the_results": {"notes": ["The electrons settled in another state when they were calculated again.", "The remaining notes are on the crystal's structure and ground state.", "Its volume ends 7% smaller than in the measured structure from which it began. The calculation leaves out thermal and zero-point expansion.", "The magnetic order is undecided, since the lowest states are too close to rank with confidence. The spins lie 8.7 Å or more apart and hardly couple, so they would be paramagnetic at all but the lowest temperatures."]}, "run_times": {"this_calculation": ["r²SCAN+rVV10 single point with electric field gradients, 3 runs (77 atoms, 64 k-points, spin-polarised): 3.7 to 5.8 min each on 16 vCPUs (Intel Xeon), summing to 14 min."]}}